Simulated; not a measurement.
{"series": "Cu in place of Cd at the dislocations of CdTe", "what_changes": "the dislocation", "about": "These values are gathered from the members' own records, and the series may have further members that aren't given here. A pair of members is compared in the methods that have both. The methods disagree on it if two put it in opposite orders, each by more than any stated margin, and it's otherwise too close to tell if one is within that margin. Signs are counted likewise. A percentage is null where the mean size is within the margin. Agreement between methods doesn't show that they're right.", "quantities": [{"quantity": "the binding energy at the best place found, with the Fermi level at mid-gap unless a note says otherwise, in eV (positive for attraction)", "methods_and_checks": ["Plane-wave PAW DFT, on periodic arrays of dislocations 1 to 4 nm apart. r²SCAN relaxed the structures, and the other methods are single points. This kind of calculation missed its small check against measurements. In Si, r²SCAN binds neutral O 44% and neutral B 90% more strongly than measured, and neutral Au 53% more weakly, though measurements average over sites. A weaker check of sites, mostly against images of nitride alloys, passed with 9 of 10: in eight cases in GaN, AlN and diamond (four from one experiment) r²SCAN puts the solute on the observed side of the core, as its size alone would, and in GaN it picks the dislocation that gathers more Al, but not the one that gathers more Mg. Binding energies in other hosts, and the charge levels, are unchecked."], "members": [{"member": "30° Shockley partial (Cd core)", "note": "Its charge is −1 at the core and −1 in the perfect crystal. Its record lists doubts.", "dielectric-dependent r²SCAN hybrid": 0.7}, {"member": "30° Shockley partial (Te core)", "note": "Its charge is +1 at the core and −1 in the perfect crystal. Its Fermi level is 57% of the way up the gap. Its record lists doubts.", "r²SCAN": 0.06, "dielectric-dependent r²SCAN hybrid": 0.04}, {"member": "Frank partial of interstitial type (Cd core)", "note": "Its charge is +1 at the core and −1 in the perfect crystal. Its Fermi level is 65% of the way up the gap. Its record lists doubts.", "r²SCAN": 0.62, "HSE06": 0.73, "dielectric-dependent r²SCAN hybrid": 0.52}, {"member": "Frank partial of interstitial type (Te core)", "note": "Its charge is −1 at the core and −1 in the perfect crystal. Its record lists doubts.", "r²SCAN": 0.17, "HSE06": 0.14, "dielectric-dependent r²SCAN hybrid": 0.17}, {"member": "perfect screw dislocation (shuffle set)", "note": "Its charge is −1 at the core and −1 in the perfect crystal.", "r²SCAN": 0.12, "HSE06": 0.18, "dielectric-dependent r²SCAN hybrid": 0.19}]}]}